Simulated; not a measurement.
{"formula": "SrMgSi2P4", "space_group": "I-4", "property": "relaxed structure and formation energy", "method": {"name": "r²SCAN", "program": "dft", "known_error": "On compounds other than oxides and halides in our tests, it missed measured formation enthalpies by 0.06 eV per atom and volumes by 1.6% on average. Its competing phases and elements may have used any of our builds. Put on one zero, their energies agreed within 0.13 meV per atom in nine of ten, but about one magnetic run in fifty ended in another state."}, "notes": ["A learned potential took the relaxation's first steps, and DFT finished it. No distortion of lower symmetry was looked for, except any that an order of spins or orbitals brings, so the crystal may be unstable against one.", "The hull is built from a list of measured and predicted phases of these elements, in the same method. Most of those were relaxed by a learned potential and then loosely by DFT, which in a few left the potential's cell as it was.", "A label such as Si1 counts that element's sites, in the structure's order.", "Our list of phases has no other structure of this formula, so none was compared.", "The gap in r²SCAN is typically 20 to 30% too narrow, by our tests."], "values": {"formation_energy_eV_per_atom": -0.6, "energy_above_hull_meV_per_atom": 85, "cohesive_energy_eV_per_atom": 3.9, "band_gap_eV": 1.52, "gap_is_direct": false, "least_direct_gap_eV": 1.56, "density_g_per_cm3": 2.8, "volume_Å3_per_atom": 21.66, "magnetic_order": "none", "dimensions_of_bonding": 3, "is_polar": false, "nearest_neighbours_Å": {"Si–P": 2.22, "Mg–P": 2.69, "Sr–P": 2.96}, "neighbours": {"Sr": "8 P (4 at 2.96 and 4 at 3.53 Å) [distorted SrP₈ triangular dodecahedron]", "Mg": "4 P at 2.69 Å [MgP₄, with angles of 96 and 141°]", "Si1": "4 P at 2.22 Å [SiP₄ tetrahedron, angles 107 to 114°]", "Si2": "4 P at 2.27 Å [SiP₄, with angles of 99 and 134°]", "P": "2 Si at 2.22 and 2.27 Å (117° apart), 1 Mg at 2.69 Å and 2 Sr at 2.96 and 3.53 Å"}, "shortest_distances_of_other_pairs_Å": {"Sr–Mg": 3.84, "Sr–Si": 3.84, "Mg–Si": 3.84, "Si–Si": 3.84}, "lowest_mixture_of_other_formulas": [{"formula": "MgSiP2", "space_group": "I-42d", "share_of_atoms": 0.5, "formation_energy_eV_per_atom": -0.527, "structure_is_from": "the Materials Project"}, {"formula": "SrSiP2", "space_group": "C2/c", "share_of_atoms": 0.5, "formation_energy_eV_per_atom": -0.843, "structure_is_from": "Alexandria"}], "energy_above_that_mixture_meV_per_atom": 85}, "structure": {"cell": {"a": 6.425, "c": 8.398}, "sites": [["Sr", "2a", 0, 0, 0], ["Mg", "2c", 0, 0.5, 0.25], ["Si", "2b", 0, 0, 0.5], ["Si", "2d", 0, 0.5, 0.75], ["P", "8g", 0.1786, 0.229, 0.6436]], "relaxed_in": "r²SCAN", "before_relaxation": {"source": "a calculated one from the Open Quantum Materials Database", "space_group": "I-4", "cell": {"a": 6.429, "c": 8.42}, "sites": [["Sr", "2a", 0, 0, 0], ["Mg", "2c", 0, 0.5, 0.25], ["Si", "2b", 0, 0, 0.5], ["Si", "2d", 0, 0.5, 0.75], ["P", "8g", 0.1802, 0.2293, 0.6435]]}}, "notes_on_the_results": {"notes": ["Through its 8 P, Sr shares edges with 4 Mg and 6 Si, and corners with 8 Sr and 4 Si. Through its 4 P, Mg shares edges with 4 Sr, and corners with 8 Si. Through its 4 P, Si1 shares edges with 2 Sr, and corners with 4 Sr, 4 Mg and 4 Si (Si–P–Si 117°). Through its 4 P, Si2 shares edges with 4 Sr, and corners with 4 Mg and 4 Si (Si–P–Si 117°).", "The formation energy is relative to fcc Sr (ferromagnetic in r²SCAN, unlike the real metal; the moments lower that metal by about 8 meV per Sr atom), hcp Mg, diamond Si and black P (measured enthalpies usually start from red P or else from white P, which lies higher).", "No moments survive from a start with parallel spins.", "The band gap is indirect, from Γ to the zone-boundary point k = (0.5, 0.5, 0). The least direct gap lies at Γ. Here k is in the reciprocal axes of the conventional cell."]}, "run_times": {"relaxation_and_ground_state": ["The learned potential PET-MAD, first guess at the structure, which DFT may not use (8 atoms): 13 s on 4 vCPUs (AMD EPYC).", "r²SCAN single point, 2 runs (8 atoms): 8 s (6×6×6 k-mesh) and 10 s (4×4×4 k-mesh, spin-polarised) on 4 vCPUs (AMD EPYC).", "r²SCAN relaxation (8 atoms, 4×4×4 k-mesh, 6 steps): 10 s on 4 vCPUs (AMD EPYC).", "r²SCAN single point with band energies, 2 runs (8 atoms, 4×4×4 k-mesh): 8 s (bands at 24 k-points) and 13 s (bands at 75 k-points) on 4 vCPUs (AMD EPYC).", "Together these used 4.1 vCPU-minutes."]}}